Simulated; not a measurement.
{"material": "Os(0001) on ZrO₂(001) (tetragonal zirconia structure)", "family": "metal films on oxides and halides", "design": {"metal": "Os(0001)", "substrate": "t-ZrO2(001)"}, "interface": "Os(0001) on ZrO₂(001) (tetragonal zirconia structure)", "metal_structure": "hcp", "model": "A clean film on a clean face, at 0 K. It is strained to a common cell with at least six of its atoms to a layer, and never to a smaller one or a multiple of that, even where the two lattices match, so it usually meets the face at many different sites. The work of adhesion is the work to part them, or twice the metal's surface energy if that is less. The contact angle follows from it by the Young–Dupré equation.", "method": "r²SCAN+rVV10 with PAW at 450 eV, in the DFT code. The learned potential PET-MAD searched for the face's reconstruction and the film's placing, and DFT relaxed the lowest that it found, with the ceramic's lower half held and the film's outer layers rigid. There is no dipole correction. Each material's crystal and surface energy, and an insulator's band edges, were calculated once beforehand, and aren't among this design's timed runs.", "check_against_measurements": {"summary": "The work of adhesion was compared with published wetting, mostly read at second hand (Harding 1970, Ogino 1973, Li 1992, Gladkikh 2015, and others). Nearly all is of liquid drops, whose works were divided by 0.78, the median ratio of the liquids' measured tensions to the calculated surface energies. On 46 pairs, changes were 0.73 J/m² off, against 0.84 for predicting none, but changes of substrate alone were no better than predicting none, and Fe, Co and Ni on silica came out about 1 J/m² too low. So the least change is supported only for a change of metal. A single contact angle, fitted to all pairs, does better, at 0.60. Pairs that reacted in the laboratory were left out, though some are allowed here, such as Ti on MgO. The angle was not scored, and the height and the barrier are unchecked. Three pairs that were found later, on Y₂O₃ and BaTiO₃, were missed by 0.4 to 0.6 J/m², and leave those figures nearly as they are. Only 16 of the listed crystals were compared, so the rest are unchecked, as are films of Sb, Bi and compounds.", "properties": {"work of adhesion": {"bar": "missed, with an error in a change of 0.73 J/m² where at most 0.45 was allowed, and 73% of signs right where 80% were needed", "least_change_taken_as_resolved": "0.8 J/m²"}}, "failed": {"a work of adhesion's change between two substrates": "an error in a change of 0.68 J/m², against a bar of 0.45 and 0.60 for predicting no change"}}, "work_of_adhesion_J_per_m2": 1.54, "work_to_part_J_per_m2": 1.54, "work_to_part_before_sides_relax_J_per_m2": 2.4, "work_to_part_by_PET_MAD_J_per_m2": 1.07, "given_back_as_sides_relax_J_per_m2": {"film": 0.07, "ceramic": 0.79}, "contact_angle_degrees": 125, "metal_surface_energy_J_per_m2": 3.64, "ceramic_surface_energy_mean_of_both_faces_J_per_m2": 1.67, "first_layer_above_highest_ceramic_atom_angstrom": 1.83, "first_layer_to_nearest_ceramic_atom": {"Os–O": {"least_angstrom": 2.0, "mean_angstrom": 2.53, "film_atoms": 12, "film_atoms_near_the_least": 7, "near_means_within_angstrom": 0.35}, "Os–Zr": {"least_angstrom": 2.85, "mean_angstrom": 3.2, "film_atoms": 12, "film_atoms_near_the_least": 6, "near_means_within_angstrom": 0.35}}, "in_the_top_angstrom_of_a_cell_of_the_bare_face": "1 O and 1 Zr", "area_angstrom2": 77.5, "film_principal_strains": [0.0349, -0.0336], "angle_as_laid_between_film_shortest_in_plane_bond_and_face_shortest_repeat_degrees": 0.0, "k_mesh": [3, 3, 1], "electron_barrier_with_HSE06_edges_eV": 1.94, "ceramic_HSE06_gap_on_its_mesh_eV": 5.71, "barrier_range_over_the_middle_atoms_eV": 0.63, "barrier_definition": "The bulk's HSE06 conduction edge, lined up on the electrostatic potential at the slab's middle atoms, less the slab's r²SCAN+rVV10 Fermi level. The range is the span of those atoms' line-ups. That span is between single sites of a thin, relaxed slab, and isn't the mean's error. In 173 test designs the innermost atoms alone moved the mean by at most about 0.25 eV.", "bulk_HSE06_and_r2SCAN_edges_seconds_on_16_CPUs": 43, "structure_relaxed_by_PET_MAD": {"cell_angstrom": [[3.593, 7.187, 0.0], [-7.187, 7.187, 0.0], [0.0, 0.0, 29.256]], "elements": ["O", "O", "O", "O", "O", "O", "Zr", "Zr", "Zr", "Zr", "Zr", "Zr", "O", "O", "O", "O", "O", "O", "O", "O", "O", "O", "O", "O", "Zr", "Zr", "Zr", "Zr", "Zr", "Zr", "O", "O", "O", "O", "O", "O", "O", "O", "O", "O", "O", "O", "Zr", "Zr", "Zr", "Zr", "Zr", "Zr", "O", "O", "O", "O", "O", "O", "O", "O", "O", "O", "O", "O", "Zr", "Zr", "Zr", "Zr", "Zr", "Zr", "O", "O", "O", "O", "O", "O", "Os", "Os", "Os", "Os", "Os", "Os", "Os", "Os", "Os", "Os", "Os", "Os", "Os", "Os", "Os", "Os", "Os", "Os", "Os", "Os", "Os", "Os", "Os", "Os", "Os", "Os", "Os", "Os", "Os", "Os", "Os", "Os", "Os", "Os", "Os", "Os", "Os", "Os", "Os", "Os", "Os", "Os", "Os", "Os", "Os", "Os", "Os", "Os"], "positions_angstrom": [[-1.832, 3.592, 5.5], [-1.832, 7.185, 5.5], [-1.832, 10.779, 5.5], [-5.426, 7.185, 5.5], [1.761, 3.592, 5.5], [1.761, 7.185, 5.5], [-0.037, 10.779, 6.444], [-3.631, 7.185, 6.444], [-3.631, 10.779, 6.444], [3.556, 7.185, 6.444], [-0.037, 3.592, 6.444], [-0.037, 7.185, 6.444], [-3.624, 5.389, 7.387], [-3.624, 8.982, 7.387], [-3.624, 12.576, 7.387], [-0.031, 1.795, 7.387], [-0.031, 5.389, 7.387], [-0.031, 8.982, 7.387], [-1.818, 3.592, 8.101], [-1.818, 7.186, 8.101], [-1.818, 10.779, 8.101], [-5.412, 7.186, 8.101], [1.775, 3.592, 8.101], [1.775, 7.186, 8.101], [-1.796, 5.389, 9.085], [-1.796, 8.983, 9.085], [-5.389, 5.389, 9.085], [-5.389, 8.983, 9.085], [1.798, 5.389, 9.085], [-1.796, 1.796, 9.085], [-3.594, 5.39, 10.118], [-3.594, 8.984, 10.118], [-3.594, 12.577, 10.118], [0.0, 1.797, 10.118], [-0.0, 5.39, 10.118], [0.0, 8.984, 10.118], [-1.789, 3.612, 10.766], [-1.83, 7.233, 10.728], [-1.781, 10.765, 10.757], [-5.382, 7.191, 10.79], [1.784, 3.616, 10.756], [1.821, 7.127, 10.758], [0.024, 10.791, 11.755], [-3.584, 7.26, 11.77], [-3.596, 10.785, 11.636], [-3.59, 14.31, 11.789], [-0.02, 3.644, 11.754], [-0.011, 7.218, 11.646], [-3.556, 5.457, 12.743], [-3.736, 9.118, 12.806], [-3.457, 12.424, 12.844], [-0.029, 1.785, 12.697], [-0.29, 5.487, 12.63], [0.414, 8.93, 12.606], [-1.757, 3.641, 13.596], [-1.854, 7.442, 13.444], [-1.362, 10.66, 13.456], [-5.502, 7.125, 13.426], [1.485, 3.711, 13.504], [2.037, 7.002, 13.522], [-1.629, 5.55, 14.301], [-2.104, 9.122, 14.597], [-1.622, 12.491, 14.348], [-5.59, 8.999, 14.26], [2.154, 5.283, 14.595], [1.693, 8.911, 14.294], [-3.436, 5.737, 15.275], [-3.962, 8.491, 15.29], [-3.275, 11.194, 15.102], [-0.1, 1.557, 15.27], [0.149, 5.737, 15.221], [-0.045, 8.706, 15.266], [-6.652, 20.446, 17.28], [-5.166, 18.091, 17.35], [-3.668, 15.727, 17.29], [-9.346, 20.538, 17.31], [-7.845, 18.075, 17.365], [-6.43, 15.748, 17.242], [-4.816, 13.307, 17.322], [-10.523, 18.183, 17.236], [-9.057, 15.732, 17.375], [-7.465, 13.214, 17.245], [-2.444, 18.105, 17.334], [-8.093, 22.886, 17.257], [-7.992, 21.324, 19.396], [-6.513, 18.926, 19.426], [-5.018, 16.503, 19.399], [-3.513, 14.138, 19.433], [-9.218, 18.935, 19.407], [-7.701, 16.509, 19.442], [-6.229, 14.144, 19.386], [-4.702, 11.719, 19.411], [-10.43, 16.56, 19.388], [-5.291, 21.266, 19.405], [-3.818, 18.931, 19.425], [-2.314, 16.503, 19.392], [-6.622, 20.511, 21.601], [-5.125, 18.115, 21.601], [-3.627, 15.719, 21.601], [-9.317, 20.511, 21.601], [-7.82, 18.115, 21.601], [-6.322, 15.719, 21.601], [-4.825, 13.324, 21.601], [-10.515, 18.115, 21.601], [-9.018, 15.719, 21.601], [-7.52, 13.324, 21.601], [-2.43, 18.115, 21.601], [-8.119, 22.906, 21.601], [-8.019, 21.309, 23.756], [-6.522, 18.914, 23.756], [-5.025, 16.518, 23.756], [-3.528, 14.122, 23.756], [-9.217, 18.914, 23.756], [-7.72, 16.518, 23.756], [-6.223, 14.122, 23.756], [-4.725, 11.727, 23.756], [-10.415, 16.518, 23.756], [-5.324, 21.309, 23.756], [-3.827, 18.914, 23.756], [-2.33, 16.518, 23.756]]}, "structure_relaxed_by_DFT": {"cell_angstrom": [[3.593, 7.187, 0.0], [-7.187, 7.187, 0.0], [0.0, 0.0, 29.256]], "elements": ["O", "O", "O", "O", "O", "O", "Zr", "Zr", "Zr", "Zr", "Zr", "Zr", "O", "O", "O", "O", "O", "O", "O", "O", "O", "O", "O", "O", "Zr", "Zr", "Zr", "Zr", "Zr", "Zr", "O", "O", "O", "O", "O", "O", "O", "O", "O", "O", "O", "O", "Zr", "Zr", "Zr", "Zr", "Zr", "Zr", "O", "O", "O", "O", "O", "O", "O", "O", "O", "O", "O", "O", "Zr", "Zr", "Zr", "Zr", "Zr", "Zr", "O", "O", "O", "O", "O", "O", "Os", "Os", "Os", "Os", "Os", "Os", "Os", "Os", "Os", "Os", "Os", "Os", "Os", "Os", "Os", "Os", "Os", "Os", "Os", "Os", "Os", "Os", "Os", "Os", "Os", "Os", "Os", "Os", "Os", "Os", "Os", "Os", "Os", "Os", "Os", "Os", "Os", "Os", "Os", "Os", "Os", "Os", "Os", "Os", "Os", "Os", "Os", "Os"], "positions_angstrom": [[-1.832, 3.592, 5.5], [-1.832, 7.185, 5.5], [-1.832, 10.779, 5.5], [-5.426, 7.185, 5.5], [1.761, 3.592, 5.5], [1.761, 7.185, 5.5], [-0.037, 10.779, 6.444], [-3.631, 7.185, 6.444], [-3.631, 10.779, 6.444], [3.556, 7.185, 6.444], [-0.037, 3.592, 6.444], [-0.037, 7.185, 6.444], [-3.624, 5.389, 7.387], [-3.624, 8.982, 7.387], [-3.624, 12.576, 7.387], [-0.031, 1.795, 7.387], [-0.031, 5.389, 7.387], [-0.031, 8.982, 7.387], [-1.818, 3.592, 8.101], [-1.818, 7.186, 8.101], [-1.818, 10.779, 8.101], [-5.412, 7.186, 8.101], [1.775, 3.592, 8.101], [1.775, 7.186, 8.101], [-1.796, 5.389, 9.085], [-1.796, 8.983, 9.085], [-5.389, 5.389, 9.085], [-5.389, 8.983, 9.085], [1.798, 5.389, 9.085], [-1.796, 1.796, 9.085], [-3.594, 5.39, 10.118], [-3.594, 8.984, 10.118], [-3.594, 12.577, 10.118], [0.0, 1.797, 10.118], [0.0, 5.39, 10.118], [0.0, 8.984, 10.118], [-1.806, 3.582, 10.718], [-1.824, 7.224, 10.718], [-1.789, 10.778, 10.66], [-5.404, 7.184, 10.742], [1.794, 3.614, 10.741], [1.804, 7.148, 10.698], [-0.001, 10.744, 11.733], [-3.597, 7.218, 11.757], [-3.558, 10.779, 11.644], [-3.609, 14.318, 11.77], [-0.027, 3.602, 11.722], [0.01, 7.165, 11.679], [-3.648, 5.402, 12.713], [-3.825, 9.093, 12.75], [-3.617, 12.456, 12.832], [-0.13, 1.769, 12.682], [-0.388, 5.418, 12.596], [0.186, 8.912, 12.654], [-1.897, 3.568, 13.528], [-2.014, 7.352, 13.405], [-1.612, 10.658, 13.235], [-5.572, 7.11, 13.366], [1.393, 3.672, 13.457], [1.785, 7.017, 13.375], [-1.737, 5.476, 14.27], [-2.275, 9.107, 14.458], [-1.75, 12.47, 14.262], [-5.709, 8.997, 14.284], [1.968, 5.284, 14.509], [1.55, 8.88, 14.295], [-3.546, 5.515, 15.248], [-4.033, 8.372, 15.18], [-3.285, 11.061, 15.012], [-0.211, 1.264, 15.157], [0.058, 5.905, 15.098], [-0.319, 8.772, 15.348], [-6.459, 20.382, 17.165], [-4.925, 18.029, 17.196], [-3.461, 15.642, 17.179], [-9.171, 20.489, 17.213], [-7.589, 18.03, 17.253], [-6.172, 15.71, 17.18], [-4.605, 13.214, 17.188], [-10.321, 18.126, 17.102], [-8.75, 15.607, 17.163], [-7.277, 13.198, 17.15], [-2.242, 18.034, 17.171], [-7.9, 22.826, 17.161], [-7.785, 21.264, 19.287], [-6.275, 18.853, 19.286], [-4.803, 16.467, 19.272], [-3.289, 14.064, 19.306], [-8.999, 18.883, 19.281], [-7.504, 16.458, 19.303], [-5.991, 14.064, 19.283], [-4.496, 11.667, 19.281], [-10.187, 16.471, 19.241], [-5.103, 21.249, 19.263], [-3.586, 18.849, 19.293], [-2.099, 16.466, 19.276], [-6.413, 20.45, 21.42], [-4.915, 18.055, 21.42], [-3.418, 15.659, 21.42], [-9.108, 20.45, 21.42], [-7.61, 18.055, 21.42], [-6.113, 15.659, 21.42], [-4.616, 13.264, 21.42], [-10.306, 18.055, 21.42], [-8.808, 15.659, 21.42], [-7.311, 13.264, 21.42], [-2.22, 18.055, 21.42], [-7.91, 22.846, 21.42], [-7.81, 21.249, 23.575], [-6.313, 18.853, 23.575], [-4.816, 16.458, 23.575], [-3.318, 14.062, 23.575], [-9.008, 18.853, 23.575], [-7.511, 16.458, 23.575], [-6.013, 14.062, 23.575], [-4.516, 11.666, 23.575], [-10.206, 16.458, 23.575], [-5.115, 21.249, 23.575], [-3.618, 18.853, 23.575], [-2.12, 16.458, 23.575]]}, "run_times": ["search of a film's placings with PET-MAD (120 atoms): 112 s on 16 vCPUs (AMD EPYC).", "r²SCAN+rVV10 relaxation of a slab, 5 runs (48 to 120 atoms): 36 to 1,522 s each on 16 vCPUs (AMD EPYC, Intel Xeon).", "r²SCAN+rVV10 levels of a slab (120 atoms): 91 s on 16 vCPUs (AMD EPYC)."]}